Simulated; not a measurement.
{"formula": "Hf6BP2", "space_group": "P-62m", "property": "relaxed structure and formation energy", "method": {"name": "r²SCAN", "program": "dft", "known_error": "On compounds other than oxides and halides in our tests, it missed measured formation enthalpies by 0.06 eV per atom and volumes by 1.6% on average. Its competing phases and elements may have used any of our builds. Put on one zero, their energies agreed within 0.13 meV per atom in nine of ten, but about one magnetic run in fifty ended in another state."}, "notes": ["The values with spin–orbit coupling rest on a further run, with no atom moved. All the others leave it out.", "The hull is built from a list of measured and predicted phases of these elements, in the same method. Most of those were relaxed by a learned potential and then loosely by DFT, which in a few left the potential's cell as it was.", "In our tests the cohesive energies of 22 transition metals missed by 0.4 eV per atom on average, and a compound carries its elements' errors in proportion.", "The states at the Fermi level are averaged over about 0.1 eV.", "A label such as Hf1 counts that element's sites, in the structure's order.", "Our list of phases has no other structure of this formula, so none was compared."], "values": {"formation_energy_eV_per_atom": -0.901, "energy_above_hull_meV_per_atom": 34, "cohesive_energy_eV_per_atom": 6.58, "band_gap_eV": 0.0, "states_at_fermi_level_per_eV_per_atom": 0.22, "unenhanced_sommerfeld_coefficient_mJ_per_K2_per_mol_of_atoms": 0.52, "density_g_per_cm3": 12.32, "volume_Å3_per_atom": 17.12, "magnetic_order": "none", "formation_energy_with_spin_orbit_eV_per_atom": -0.903, "band_gap_with_spin_orbit_eV": 0.0, "states_at_fermi_level_with_spin_orbit_per_eV_per_atom": 0.23, "dimensions_of_bonding": 3, "is_polar": false, "nearest_neighbours_Å": {"Hf–B": 2.47, "Hf–P": 2.73}, "neighbours": {"Hf1": "4 P at 2.78 Å, 1 B at 2.89 Å and 12 Hf (6 at 3.04 to 3.08 and 6 at 3.56 to 3.71 Å)", "Hf2": "2 B at 2.47 Å (92° apart), 2 P at 2.73 Å and 10 Hf (8 at 2.97 to 3.08 and 2 at 3.56 Å) [HfB₂P₂ tetrahedron, angles 92 to 117°]", "B": "9 Hf (6 at 2.47 and 3 at 2.89 Å)", "P": "9 Hf (3 at 2.73 and 6 at 2.78 Å)"}, "lowest_mixture_of_other_formulas": [{"formula": "Hf3P", "space_group": "P4_2/n", "share_of_atoms": 0.667, "formation_energy_eV_per_atom": -0.86, "structure_is_from": "the Materials Project"}, {"formula": "HfB2", "space_group": "P6/mmm", "share_of_atoms": 0.167, "formation_energy_eV_per_atom": -1.07, "structure_is_from": "the Materials Project"}, {"formula": "Hf2P", "space_group": "Pnnm", "share_of_atoms": 0.167, "formation_energy_eV_per_atom": -1.096, "structure_is_from": "the Materials Project"}], "energy_above_that_mixture_meV_per_atom": 34}, "structure": {"cell": {"a": 7.067, "c": 3.562}, "sites": [["Hf", "3f", 0.4089, 0, 0], ["Hf", "3g", 0.7575, 0, 0.5], ["B", "1a", 0, 0, 0], ["P", "2d", "1/3", "2/3", 0.5]], "relaxed_in": "r²SCAN", "before_relaxation": {"source": "a guess, made by putting other elements into a structure that a learned potential had relaxed, and scaling its cell", "space_group": "P-62m", "cell": {"a": 7.082, "c": 3.541}, "sites": [["Hf", "3f", 0.3732, 0, 0], ["Hf", "3g", 0.7776, 0, 0.5], ["B", "1a", 0, 0, 0], ["P", "2d", "1/3", "2/3", 0.5]]}}, "notes_on_the_results": {"notes": ["DFT reaches this structure both by itself and after a learned potential has taken the relaxation's first steps. No distortion of lower symmetry was looked for, except any that an order of spins or orbitals brings, so the crystal may be unstable against one.", "Through its 4 P, Hf1 shares edges with 8 Hf, and corners with 16 Hf (Hf–P–Hf 68 to 140°). Through its 2 P, Hf2 shares edges with 2 Hf, and corners with 12 Hf (Hf–P–Hf 68 to 140°). That count leaves out B.", "The formation energy is relative to hcp Hf, α-rhombohedral B and black P (measured enthalpies usually start from red P or else from white P, which lies higher).", "No lower state came from starting with parallel spins."]}, "run_times": {"relaxation_and_ground_state": ["The learned potential PET-MAD, first guess at the structure, which DFT may not use (9 atoms): 9 s on 4 vCPUs (Intel Xeon).", "r²SCAN single point, 6 runs (9 atoms): from 10 s (250 k-points, light settings) to 22 s (686 k-points) on 4 vCPUs (Intel Xeon), summing to 1.8 min.", "r²SCAN relaxation, 2 runs (9 atoms): 22 s (128 k-points, 6 steps) and 29 s (297 k-points, 5 steps) on 4 vCPUs (Intel Xeon).", "r²SCAN relaxation (9 atoms, 686 k-points, 4 steps): 16 s on 16 vCPUs (Intel Xeon).", "r²SCAN single point with band energies (9 atoms, 396 k-points, bands at 148 k-points): 13 s on 16 vCPUs (Intel Xeon).", "r²SCAN single point with density of states (9 atoms, 128 k-points, 1,024-point k-mesh for the density of states): 30 s on 4 vCPUs (Intel Xeon).", "r²SCAN+SOC single point with density of states (9 atoms, 128 k-points, 1,024-point k-mesh for the density of states): 23 s on 16 vCPUs (AMD EPYC).", "Together these used 27 vCPU-minutes."]}}